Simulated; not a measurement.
{"formula": "Ir4PdAl5", "space_group": "P4/mmm", "property": "orbital make-up of the electronic states", "method": {"name": "r²SCAN, with Löwdin's projections of the states", "program": "our DFT code", "known_error": "In our tests on 61 crystals, our DFT code and VASP agreed within 0.05 eV on a centre and 1 point on a share nine times in ten, but another choice of orbitals often changes a share by 10 to 60% of itself, and typically moves a centre by 0.1 eV, or by 0.3 for an early metal's d and 0.7 for a metal's p."}, "notes": ["Our DFT code projects the states on free atoms' orbitals, made orthogonal by Löwdin's method, and our own script averages over energy, so counts and shares are approximate.", "A shell's centre is the mean energy of the middle 80% of its filled states, over all its element's atoms, and its marks are the means around their 10% and 90% points. Its count includes its share of the bonds, so a formally empty shell has one too.", "Energies are from the Fermi level, and states are counted down to −12 eV, or −17 for Al 3p. A shell may have gaps between its marks, so its centre is a mean and needn't be a level. Weight in a distant band can pull a mark far out, and the centre too.", "Densities of states are of both spins, and are converged to about 5%, except beside narrow peaks and in dips. Those at the Fermi level are averaged over about 0.1 eV, so beside a steep edge they take in its tail.", "The rest of the states lies in shells that aren't named, such as most elements' outer s, or in no orbital, as between the atoms. Most metals' empty p shells aren't projected on, so their neighbours' counts and shares take in part of that weight.", "These states are calculated without spin–orbit coupling, which would split Ir 5d."], "structure": {"cell": {"a": 2.95, "c": 15.626}, "sites": [["Ir", "2g", 0, 0, 0.206], ["Ir", "2g", 0, 0, 0.4028], ["Pd", "1a", 0, 0, 0], ["Al", "1d", 0.5, 0.5, 0.5], ["Al", "2h", 0.5, 0.5, 0.1056], ["Al", "2h", 0.5, 0.5, 0.3038]], "relaxed_in": "r²SCAN", "starting_structure": "a calculated one from the Alexandria database"}, "values": {"filled_shells": {"Ir 5d": {"electrons_per_atom": 8.2, "centre_eV": -3.92, "lower_mark_eV": -6.7, "upper_mark_eV": -1.9}, "Pd 4d": {"electrons_per_atom": 9.4, "centre_eV": -4.14, "lower_mark_eV": -6.1, "upper_mark_eV": -2.3}, "Al 3p": {"electrons_per_atom": 2.1, "centre_eV": -5.29, "lower_mark_eV": -9.1, "upper_mark_eV": -1.7}}, "states_at_the_fermi_level_per_eV_per_atom": 0.14, "mean_states_per_eV_per_atom_in_ranges_from_the_fermi_level": {"−1.5 to 0 eV": 0.22, "−0.3 to 0 eV": 0.15, "0 to 0.3 eV": 0.17, "0 to 1.5 eV": 0.36}, "shares_at_the_fermi_level_percent": {"Ir 5d": 40, "Al 3p": 30, "Pd 4d": 11, "the rest": 19}, "states_at_the_fermi_level_per_eV_per_atom_of_its_element": {"Ir 5d": 0.14, "Pd 4d": 0.15, "Al 3p": 0.084}}, "ground_state": {"method": "r²SCAN", "program": "our DFT code", "energy_above_hull_meV_per_atom": 8, "magnetic_order": "none"}, "notes_on_the_results": {"notes": ["Within 1.5 eV of the Fermi level the density of states, per eV and atom and averaged over about 0.1 eV, is highest (0.61) at +0.95 eV. Within 1.5 eV of the Fermi level it is lowest (0.13) at +0.05 eV."]}, "run_times": {"this_property": ["Our DFT code, r²SCAN single point with density of states (10 atoms, 432 k-points, 2,420-point k-mesh for the density of states): 16 s on 16 vCPUs (AMD EPYC)."]}}